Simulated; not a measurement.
{"formula": "Sb2S3", "space_group": "Pnma", "property": "the elastic constants, and the bulk, shear and Young's moduli, in a hybrid", "method": {"name": "small strains in a hybrid, starting from the crystal as relaxed in HSEsol", "program": "dft", "run_in": "HSEsol", "as_run": ["The DFT code strained the relaxed crystal in HSEsol. Its stresses are corrected for a coarse k-mesh by runs of r²SCAN."], "by_quantity": ["bulk modulus: HSEsol, Hill's mean"], "in_general": "The crystal is strained slightly along each independent direction, in the hybrid that relaxed it and its own magnetic order. Each cell's atoms are relaxed on a coarse k-mesh, and r²SCAN's change of stress on a fine one corrects for that, except in a magnetic or correlated insulator, or where a strain nearly closes r²SCAN's gap. The moduli are Hill's means at 0 K. The DFT code relaxes the crystal and each strained cell's atoms, and gives the stresses. Our own scripts combine them and fit the constants."}, "notes": ["The DFT code strained the relaxed crystal in HSEsol. Its stresses are corrected for a coarse k-mesh by runs of r²SCAN."], "caution": "Some of these results are doubtful; see the notes after them.", "values": {"bulk_modulus_in_GPa": 26, "shear_modulus_in_GPa": 17, "Young's_modulus_in_GPa": 42}, "structure": {"cell": {"a": 11.452, "b": 3.801, "c": 11.118}, "sites": [["Sb", "4c", 0.0308, 0.25, 0.1742], ["Sb", "4c", 0.3526, 0.25, 0.9669], ["S", "4c", 0.0474, 0.25, 0.6225], ["S", "4c", 0.2039, 0.25, 0.3112], ["S", "4c", 0.3749, 0.25, 0.5609]], "relaxed_in": "HSEsol", "starting_structure": "a measured one from the Crystallography Open Database"}, "notes_on_the_results": {"notes": ["Elastic constants in GPa (atoms relaxed under strains of about 1%, x along a and y in the plane of a and b): C₁₁ = 26.4, C₁₂ = 13.9, C₁₃ = 10.1, C₂₂ = 103, C₂₃ = 25.8, C₃₃ = 48.0, C₄₄ = 32.4, C₅₅ = 13.1, C₆₆ = 9.4.", "A polycrystal, by Hill's mean: bulk modulus 26.1 GPa, shear modulus 17.1 GPa, Young's modulus 42.0 GPa, Poisson's ratio 0.23. The crystal is so anisotropic that the mean is only a rough guide, since Reuss's and Voigt's bounds put the bulk modulus between 21.3 and 30.8 GPa.", "Held at the hybrid's lattice and not its own, and with its atoms relaxed, r²SCAN gives a bulk modulus of 33.9 GPa and a shear modulus of 18.3 GPa."]}, "run_times": {"this_calculation": ["r²SCAN relaxation in a fixed cell for the elastic constants, 7 runs (20 atoms, 40 k-points, 7 steps): 41 s to 1.9 min each on 16 vCPUs (AMD EPYC), summing to 9.1 min.", "HSEsol relaxation in a fixed cell for the elastic constants, 6 runs (20 atoms, 12 k-points): from 6.4 min (6 steps) to 18 min (8 steps) on 16 vCPUs (AMD EPYC), summing to 70 min.", "r²SCAN single point for the elastic constants, 12 runs (20 atoms): from 7 s (12 k-points) to 13 s (40 k-points) on 4 vCPUs (AMD EPYC), summing to 2.0 min.", "Together these used 21 vCPU-hours."]}}